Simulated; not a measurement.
{"film": "amorphous Y₂Si₂O₇", "gas": "H₂O", "method": "Plane-wave PAW DFT in VASP 6.6.1, at Γ, in fixed periodic cells with one neutral molecule or atom of the gas. The learned potential PET-MAD-S 1.6, with D3, proposed the sites and paths, and chose the optimiser's steps. Any structure here was then relaxed on r²SCAN+rVV10's own forces, with a cutoff of 400 eV and VASP's standard PAW datasets for most non-metals. Those settings also gave the vibrations, and leave multiple bonds such as N₂'s about 1% too long. Energies are single points at those structures, with more accurate datasets and a cutoff of 600 eV, in r²SCAN+rVV10, rev-vdW-DF2, PBE0-D3(BJ) and r²SCAN. The last lacks long-range dispersion, and any of them may prefer another site or path than the first's. Spin is assumed to be absent. Energies have no zero-point or thermal term, unless they say so.", "cells": "The film is modelled by 5 periodic cells, with no surface, which were chosen from 8 for a low energy and a wide gap. They were quenched from the melt, with springs to keep hot anions from pairing: 5 by the learned potential NEP89, under 1 GPa, at a median of about 9 K/ps. The learned potential PET-MAD-S 1.6 then annealed each briefly and kept whichever of 210 or more local disturbances lowered it, and r²SCAN+rVV10 relaxed it to zero stress. This case tried 5 of them, with their atoms relaxed again in VASP.", "check_against_measurements": "This case has no verdict of its own. r²SCAN+rVV10's medians, with zero-point energy, were compared with measurements by marks that were set beforehand. Plain, melt-quenched amorphous SiO₂ passes, against silica glass. For He, Ne, H₂, O₂, Ar and N₂ the barriers to diffusion are off by 0.11 eV (14%) on average, and the permeabilities, at 200 to 1,000 °C, by a factor of 5. With Kr too, the permeabilities' activation energies are off by 0.16 eV (19%). Ar's barriers are too high, and O₂'s and N₂'s too low. SiO₂ of ordinary density that was built by bond switching is too open: its permeabilities are about 30 times too high, and their activation energies just miss their mark of 25%. A looser set of four barriers to diffusion, whose real films may differ from these cells, is off by 44%, and misses its mark of 35%. He's in amorphous ZrSiO₄ is within 1%, and water's is too low by under 10% in SiO₂ and by about a quarter in porous SiCOH, but H₂'s in hydrogenated carbon is six times too high. Against membranes that probably have pores or defects, with no mark, the activation energies of He and H₂ in SiC:H are six to eight times too high, and in the most methylated SiCOH, He's is about 20% too high and CO₂'s a third of the measured one. So a deposited film may pass a gas far more easily than these cells do.", "known_errors": "These are of the barrier to permeation in r²SCAN+rVV10, with percentages of the values' mean size. A case's cells scatter by 0.42 eV (37%) on average, as a standard deviation, so a median of five is itself rough. In cells of 22 films, nearly all of light elements, eight k-points or single points in a second code (our DFT code) each moved it by under 0.01 eV (under 1%) on average. Relaxing at the final settings moved it by 0.02 eV (1%), mostly through one cell that fell by a fifth. In the learned potential, eight copies of the cell with one molecule lowered it by 0.04 eV (3%) on average, and by up to 0.12 eV, in the 20 that converged. A harder search from another seed gave the same value, to 0.03 eV, in 24 of 28 cells, a lower one in two, a higher one in one, and no path in one. ", "film_alone": {"atoms_in_a_cell": {"O": 70, "Si": 20, "Y": 20}, "density_g_per_cm3": 4.0, "median_gap_at_Γ_eV": {"r²SCAN+rVV10": 4.72, "rev-vdW-DF2": 4.17, "PBE0-D3(BJ)": 6.71, "r²SCAN": 4.83}}, "definitions": "A cell's path is the lowest that was found on which the gas can go on without end, in any one direction, through the periodic film. A window is a narrow place between two voids, and a top is a maximum of the energy along a path. The barrier to permeation is the highest top's energy minus the free gas's, and is negative where the whole path lies below that. The barrier to diffusion is that top's energy minus the cell's lowest site's, for a gas that has come to equilibrium among the sites. The gas has to stay whole, with no new covalent bond, though it may bind to a metal's ion, and H₂O, NH₃, HF and H₂ to any cation. Nothing here includes pinholes, cracks, grain boundaries, pores wider than a cell or transport after a reaction, any of which can carry far more in a real film. The potential searched the windows, dropping any hop in which the gas reacts, and it alone shows that a path joins up. DFT converged those of its tops that could be the highest, and their rivals, and then relaxed to both sides of the highest. A ring is a loop of the film's bonds at that top. The gas is followed in straight lines from the top to the minima on both sides, and may cross the smallest ring well before or after the top, which counts only if that ring is still whole. A larger ring is also named if one was found around the gas at the top. A top's lowest vibration is taken for the one along the path, and is left out. The gas's vibrations are harmonic, with the film held. One whose force constant is negative or under 0.05 eV/Å² is listed as soft, and is raised to that wherever it's used. The film's strain energy is that of its atoms as they stand, with the gas taken away, minus the relaxed film's. Two of the film's atoms count as bonded up to 0.33 Å beyond their covalent radii's sum, but not a metal to a metal, Si or Ge, nor two cations that only share an edge. A bond is listed as broken or made only if their distance also changes by more than 0.5 Å.", "cells_with_a_value": 5, "doubts": ["Some of these results are doubtful; see the notes after them."], "median_barrier_to_permeation_eV": {"r²SCAN+rVV10": 1.22, "rev-vdW-DF2": 1.36, "PBE0-D3(BJ)": 1.14, "r²SCAN": 1.46}, "methods_with_dispersion_agree_on_that": {"on_the_sign": true, "spread_eV": 0.22, "as_a_percent_of_r²SCAN+rVV10's": 18}, "median_barrier_to_diffusion_eV": {"r²SCAN+rVV10": 2.33, "rev-vdW-DF2": 2.31, "PBE0-D3(BJ)": 2.36, "r²SCAN": 2.34}, "r²SCAN+rVV10's_medians_with_the_gas's_zero-point_energy_eV": {"permeation": 1.34, "diffusion": 2.34}, "rough_permeability": {"about": "By transition-state theory at each cell's highest top alone: (kT/h) × (q_top/q_gas) × exp(−E/kT) × L²/(3V) ÷ RT. E is the barrier to permeation with no zero-point energy, L the path's repeat and V the cell's volume. q_top is the partition function of the gas's vibrations there, less the lowest, and q_gas the free ideal gas's in a unit volume, both from the bottoms of their wells. Every method takes r²SCAN+rVV10's vibrations. For a dilute gas, the flux through a film is this times the difference in pressure, divided by the thickness. It leaves out other paths and tops, tunnelling, the film's own motion and any change in the film on heating. It's therefore uncertain by a power of ten at best, and by many where the barrier is high, the film is cold or the cells differ. At 25 °C the median cell's lowest site would be half full at about 1e-6 Pa, above which the gas isn't dilute and this may not hold.", "median_log10_of_mol_per_m_s_Pa": {"25 °C": {"r²SCAN+rVV10": -38.2, "rev-vdW-DF2": -40.7, "PBE0-D3(BJ)": -36.9, "r²SCAN": -42.4}, "200 °C": {"r²SCAN+rVV10": -30.1, "rev-vdW-DF2": -31.7, "PBE0-D3(BJ)": -29.3, "r²SCAN": -32.7}, "400 °C": {"r²SCAN+rVV10": -26.0, "rev-vdW-DF2": -27.1, "PBE0-D3(BJ)": -25.3, "r²SCAN": -27.7}, "900 °C": {"r²SCAN+rVV10": -21.6, "rev-vdW-DF2": -22.4, "PBE0-D3(BJ)": -21.2, "r²SCAN": -22.6}}, "r²SCAN+rVV10's_in_each_cell": {"25 °C": [-46.1, -38.2, -38.4, -32.4, -32.3], "200 °C": [-35.1, -30.1, -30.2, -26.4, -26.4], "400 °C": [-29.6, -26.0, -26.0, -23.3, -23.4], "900 °C": [-23.9, -21.8, -21.6, -20.1, -20.2]}}, "by_cell": {"cell 1": {"search": "The potential tried 71 windows and relaxed 131 hops among 76 sites, in 73,721 force calls. The path repeats after 16.0 Å. DFT was run at 8 of its 19 tops, and at 0 of rival paths.", "highest_top": {"energy_above_the_free_gas_eV": {"r²SCAN+rVV10": 1.76, "rev-vdW-DF2": 1.81, "PBE0-D3(BJ)": 1.85, "r²SCAN": 2.02}, "r²SCAN+rVV10": {"it_is": "a converged saddle", "zero-point_energy_above_the_free_gas's_eV": 0.06, "gas's_wavenumbers_per_cm": [500, 540, 1070, 1140, 1340, 1650, 1770, 2320], "gas's_bonds_Å": [1.052, 1.069], "nearest_contacts_Å": "H···O 1.35, H···O 1.38, O···Si 2.05, H···Si 2.09, H···O 2.15, H···Si 2.17", "gas's_Bader_charge": -0.15, "from_its_centre_to_the_untouched_film's_nearest_atom_Å": 1.81, "film's_largest_move_Å": "O 0.51", "film's_strain_energy_eV": 2.61, "film's_bonds_changed": {"broken": {"Y–O": 1}}, "gas's_atoms_from_its_centre_Å": "O 0.03 -0.01 0.07; H -0.24 0.88 -0.42; H -0.27 -0.67 -0.71", "film's_atoms_within_4_Å_of_that_centre": "Si 1.54 -0.71 1.28; O -0.97 1.77 -1.12; Y -1.45 0.83 1.63; O 1.07 -2.09 0.19; O -0.51 -1.60 -1.71; O 0.76 0.36 2.30; Si 1.06 -2.06 -1.52; O 1.95 -0.80 -1.99; O 1.59 2.44 -0.56; O -1.97 -1.39 1.85; Si 0.33 2.61 -1.60; O 2.99 -0.16 0.74; Y -1.14 -2.84 0.50; O -3.06 -0.97 -0.99; Y -1.38 0.46 -3.04; O -3.18 1.21 0.54; O 2.01 -1.81 2.46; O 0.63 1.97 -3.05"}}, "barrier_to_diffusion_eV": {"r²SCAN+rVV10": 2.71, "rev-vdW-DF2": 2.66, "PBE0-D3(BJ)": 2.72, "r²SCAN": 2.71}}, "cell 2": {"search": "The potential tried 70 windows and relaxed 134 hops among 76 sites, in 76,581 force calls. The path repeats after 10.8 Å. DFT was run at 2 of its 17 tops, and at 14 of rival paths.", "highest_top": {"energy_above_the_free_gas_eV": {"r²SCAN+rVV10": 1.22, "rev-vdW-DF2": 1.36, "PBE0-D3(BJ)": 1.27, "r²SCAN": 1.48}, "r²SCAN+rVV10": {"it_is": "a structure that was relaxed across the path, where the energy was still rising", "zero-point_energy_above_the_free_gas's_eV": 0.12, "gas's_wavenumbers_per_cm": [370, 460, 590, 720, 970, 1650, 3020, 3520], "gas's_bonds_Å": [0.981, 1.002], "nearest_contacts_Å": "H···O 1.55, H···O 1.92, O···Y 2.25, H···O 2.25, H···Si 2.31, H···O 2.32", "gas's_Bader_charge": -0.03, "from_its_centre_to_the_untouched_film's_nearest_atom_Å": 1.05, "film's_largest_move_Å": "O 1.46", "film's_strain_energy_eV": 2.33, "film's_bonds_changed": {"broken": {"Y–O": 2}, "made": {"Y–O": 3}}, "gas's_atoms_from_its_centre_Å": "O 0.06 0.04 0.00; H -0.11 -0.77 -0.53; H -0.82 0.13 0.48", "film's_atoms_within_4_Å_of_that_centre": "Y 0.63 1.64 -1.46; O -1.96 -0.29 1.44; O 2.17 -1.16 -0.39; O -1.55 1.82 -1.06; O -0.32 -2.61 -0.01; O 0.30 0.96 2.51; Si 1.32 -2.51 -0.02; Y 2.45 -0.12 1.48; O 2.33 1.72 -0.01; Si -1.13 0.21 2.78; O -1.32 -1.56 -2.25; O 1.62 0.01 -2.79; O 1.68 -2.59 1.57; Y -2.40 -2.53 0.66; Si -2.96 1.97 -0.32; O -0.90 -1.17 3.61; O 1.57 -3.32 -1.41"}}, "barrier_to_diffusion_eV": {"r²SCAN+rVV10": 2.33, "rev-vdW-DF2": 2.28, "PBE0-D3(BJ)": 2.36, "r²SCAN": 2.34}}, "cell 3": {"search": "The potential tried 72 windows and relaxed 96 hops among 59 sites, in 75,917 force calls. The path repeats after 11.2 Å. DFT was run at 3 of its 9 tops, and at 3 of rival paths.", "highest_top": {"energy_above_the_free_gas_eV": {"r²SCAN+rVV10": 1.22, "rev-vdW-DF2": 1.45, "PBE0-D3(BJ)": 1.14, "r²SCAN": 1.46}, "r²SCAN+rVV10": {"it_is": "a converged saddle", "zero-point_energy_above_the_free_gas's_eV": 0.13, "gas's_wavenumbers_per_cm": [350, 450, 460, 700, 760, 1610, 3400, 3750], "gas's_bonds_Å": [0.967, 0.983], "nearest_contacts_Å": "H···O 1.72, H···O 1.98, H···O 2.01, H···O 2.16, O···Y 2.36, H···O 2.43", "gas's_Bader_charge": -0.01, "from_its_centre_to_the_untouched_film's_nearest_atom_Å": 1.67, "film's_largest_move_Å": "O 0.69", "film's_strain_energy_eV": 1.66, "film's_bonds_changed": "none", "gas's_atoms_from_its_centre_Å": "O 0.06 0.00 0.01; H -0.36 0.46 -0.72; H -0.63 -0.48 0.53", "film's_atoms_within_4_Å_of_that_centre": "O 0.50 -1.98 1.15; O 1.63 0.87 -1.47; Y 2.21 -0.97 -0.11; O -1.75 -0.32 1.82; O -1.04 2.20 0.84; O -0.66 0.01 -2.65; Si 1.02 0.04 -2.70; Si -2.20 1.19 1.45; Y 1.81 2.55 -0.12; O 1.55 -1.45 -2.40; Y -0.11 -1.23 3.16; O -3.31 0.88 0.30; Si 0.66 -3.42 0.41; O 3.33 1.00 0.61; O -2.74 -2.15 -0.66; O 0.31 0.98 3.42; O -1.78 2.40 -2.10; Si -1.65 1.17 -3.24; O 1.92 -3.28 -0.59; O -0.67 -3.81 -0.47; O 2.93 -1.63 2.12"}}, "barrier_to_diffusion_eV": {"r²SCAN+rVV10": 2.96, "rev-vdW-DF2": 2.97, "PBE0-D3(BJ)": 2.76, "r²SCAN": 2.94}, "the_step_across_that_top_in_r²SCAN+rVV10": {"gas's_move_Å": 2.6, "film's_largest_move_Å": 0.7, "smallest_ring_found_that_the_gas_passes_through": "Y₃Si₃O₆", "top_above_the_minima_on_its_two_sides,_at_the_relaxations'_settings_eV": [0.1, 1.27]}}, "cell 4": {"search": "The potential tried 71 windows and relaxed 109 hops among 71 sites, in 78,451 force calls. The path repeats after 11.1 Å. DFT was run at 4 of its 14 tops, and at 12 of rival paths. It found a dip beside the highest, and so searched on beyond that.", "highest_top": {"energy_above_the_free_gas_eV": {"r²SCAN+rVV10": 0.92, "rev-vdW-DF2": 1.02, "PBE0-D3(BJ)": 1.01, "r²SCAN": 1.18}, "r²SCAN+rVV10": {"it_is": "the highest of a few structures that were relaxed across the path, as no saddle converged near the proposed one", "zero-point_energy_above_the_free_gas's_eV": 0.08, "gas's_wavenumbers_per_cm": [220, 460, 520, 840, 950, 1510, 2420, 3730], "gas's_bonds_Å": [0.969, 1.034], "nearest_contacts_Å": "H···O 1.39, H···O 2.08, O···Y 2.22, H···Si 2.30, H···O 2.87, H···O 2.88", "gas's_Bader_charge": -0.04, "from_its_centre_to_the_untouched_film's_nearest_atom_Å": 1.3, "film's_largest_move_Å": "Y 1.76", "film's_strain_energy_eV": 2.27, "part_of_that_which_stays_once_the_film_is_relaxed_without_the_gas_eV": 0.34, "film's_bonds_changed": {"broken": {"Y–O": 9}, "made": {"Y–O": 13}}, "gas's_atoms_from_its_centre_Å": "O 0.03 0.02 0.05; H 0.35 0.11 -0.87; H -0.85 -0.50 0.13", "film's_atoms_within_4_Å_of_that_centre": "Y 1.26 1.57 1.05; O -1.94 -1.37 0.14; O 2.01 1.36 -1.00; Si -1.74 -2.11 -1.26; O -0.06 3.03 -0.26; O -0.26 -2.72 -1.60; O -0.61 2.33 2.11; O -1.95 -1.04 -2.47; O 3.18 0.23 0.94; Si 3.33 0.51 -0.66; O 1.07 0.34 3.36; Si -1.18 3.26 0.92; O 2.36 -2.81 0.96; O -2.54 2.85 0.17; O -0.38 -3.63 1.18; O -0.73 -1.59 3.43; Y -2.16 -2.50 1.98; Y -1.50 3.02 -2.04; O -2.98 1.42 -2.25; O -0.04 0.87 -3.90"}}, "barrier_to_diffusion_eV": {"r²SCAN+rVV10": 2.16, "rev-vdW-DF2": 2.08, "PBE0-D3(BJ)": 2.13, "r²SCAN": 2.16}, "the_step_across_that_top_in_r²SCAN+rVV10": {"gas's_move_Å": 1.9, "film's_largest_move_Å": 1.0, "smallest_ring_found_that_the_gas_passes_through": "Y₄Si₃O₇", "top_above_the_minima_on_its_two_sides,_at_the_relaxations'_settings_eV": [0.07, 0.35]}}, "cell 5": {"search": "The potential tried 71 windows and relaxed 121 hops among 70 sites, in 71,742 force calls. The path repeats after 11.2 Å. DFT was run at 2 of its 8 tops, and at 4 of rival paths.", "highest_top": {"energy_above_the_free_gas_eV": {"r²SCAN+rVV10": 0.88, "rev-vdW-DF2": 1.13, "PBE0-D3(BJ)": 0.89, "r²SCAN": 1.12}, "r²SCAN+rVV10": {"it_is": "a converged saddle", "zero-point_energy_above_the_free_gas's_eV": 0.11, "gas's_wavenumbers_per_cm": [370, 410, 610, 750, 1000, 1510, 2990, 3520], "gas's_bonds_Å": [0.975, 1.002], "nearest_contacts_Å": "H···O 1.47, H···O 1.58, O···O 2.48, H···Si 2.49, H···O 2.58, H···Si 2.59", "gas's_Bader_charge": -0.06, "from_its_centre_to_the_untouched_film's_nearest_atom_Å": 1.95, "film's_largest_move_Å": "O 0.40", "film's_strain_energy_eV": 1.12, "film's_bonds_changed": "none", "gas's_atoms_from_its_centre_Å": "O 0.03 -0.04 -0.04; H -0.84 -0.15 0.40; H 0.40 0.86 0.19", "film's_atoms_within_4_Å_of_that_centre": "O 1.64 1.64 0.36; O -2.28 0.50 0.33; O 1.23 -2.21 -0.22; Y -0.80 0.73 -2.42; O -0.27 -1.34 -2.36; Y 2.64 -0.44 0.55; O 1.53 0.78 -2.13; Si 0.40 -2.61 -1.64; Si 2.29 1.81 -1.14; Si 1.08 -2.83 1.29; O -1.29 2.21 2.07; Si -2.56 1.23 1.75; Si -3.26 -0.35 -0.68; O 1.87 -1.76 2.24; O -0.49 -2.91 1.75; Y 0.95 2.43 2.44; O -2.88 0.06 -2.16; O -3.16 -1.87 -0.07; O 2.64 0.87 2.59; O -0.62 2.99 -2.35"}}, "barrier_to_diffusion_eV": {"r²SCAN+rVV10": 2.3, "rev-vdW-DF2": 2.31, "PBE0-D3(BJ)": 2.3, "r²SCAN": 2.31}, "the_step_across_that_top_in_r²SCAN+rVV10": {"gas's_move_Å": 3.4, "film's_largest_move_Å": 0.5, "smallest_ring_found_that_the_gas_passes_through": "Y₂Si₃O₅", "larger_ring_found_around_the_gas_at_the_top": "Y₃Si₃O₆", "top_above_the_minima_on_its_two_sides,_at_the_relaxations'_settings_eV": [1.7, 1.05]}}}, "notes_on_the_results": {"doubts": ["The gas broke up or bonded to the film in 230 of the learned potential's 1230 relaxations to a site, and in r²SCAN+rVV10's runs at 13 of 65 sites and tops. Those runs are left out. Many starts force it into tight places, so that share isn't a likelihood. Such a reaction could hold it more tightly, or carry it through in another form. A path also has to go round any hop in which it reacts, which can make the barrier far higher.", "In r²SCAN+rVV10 the gas reacts with the film on its way down from cell 1's highest top. That top is still counted, but the gas wouldn't stay whole on that path.", "The search in cell 1 stopped at its limit, so a lower path is more likely to have been missed there.", "The relaxations from the two sides of cell 2's highest top ended in about the same place, so DFT hasn't shown what it joins.", "At cell 2's highest top, no saddle was accepted, and the energy was still rising along the proposed direction, so that value could be too low or too high.", "The search in cell 2 stopped at its limit, so a lower path is more likely to have been missed there.", "The search in cell 3 stopped at its limit, so a lower path is more likely to have been missed there.", "In cell 4, r²SCAN+rVV10 confirmed no saddle at 1 of the path's tops, and slid well aside and below the proposal there, so the value may be too low.", "The search in cell 4 stopped at its limit, so a lower path is more likely to have been missed there.", "The search in cell 5 stopped at its limit, so a lower path is more likely to have been missed there."]}, "run_times": ["r²SCAN+rVV10 relaxation and vibrations of the free gas, in VASP (3 atoms): 507 s on 16 vCPUs (Intel Xeon).", "single points in r²SCAN+rVV10, then rev-vdW-DF2, then r²SCAN, then PBE0-D3(BJ), in VASP, 16 runs (3 to 113 atoms): 158 to 3,004 s each on 16 vCPUs (AMD EPYC, Intel Xeon).", "r²SCAN+rVV10 relaxation of the film alone, in VASP, 11 runs (110 atoms): 250 to 4,185 s each on 16 vCPUs (AMD EPYC, Intel Xeon).", "the search for sites and paths with the learned potential PET-MAD-S 1.6, 5 runs (113 atoms): 8,440 to 11,112 s each on 16 vCPUs (AMD EPYC, Intel Xeon).", "r²SCAN+rVV10 relaxation of the gas at a site, in VASP, 13 runs (113 atoms): 262 to 1,095 s each on 16 vCPUs (AMD EPYC, Intel Xeon).", "r²SCAN+rVV10 search for the saddle at a top, in VASP, 53 runs (113 atoms): 320 to 4,271 s each on 16 vCPUs (AMD EPYC, Intel Xeon).", "r²SCAN+rVV10 relaxations from both sides of the highest top, in VASP, 6 runs (113 atoms): 734 to 2,844 s each on 16 vCPUs (AMD EPYC, Intel Xeon).", "single points in r²SCAN+rVV10, in VASP, 10 runs (110 atoms): 280 to 452 s each on 16 vCPUs (AMD EPYC, Intel Xeon).", "r²SCAN+rVV10 vibrations of the gas in the held film, in VASP, 10 runs (113 atoms): 1,115 to 4,468 s each on 16 vCPUs (AMD EPYC, Intel Xeon)."]}